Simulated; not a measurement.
{"subject": "Segregation of Al in place of Sc to the Σ3 (112)[1-10] symmetric tilt boundary of Al3Sc (L12)", "series": ["Guests in place of Sc at the Σ3 (112)[1-10] symmetric tilt boundary of Al3Sc (L12), in which the guest changes", "Al in place of Sc at the grain boundaries of Al3Sc (L12), in which the boundary changes"], "method": "Plane-wave PAW r²SCAN, at a cutoff of 330 eV, with no spin–orbit coupling, zero-point energy or entropy. The periodic cell has 240 sites and one guest for every 1.64 nm² of the boundary, 13.6 Å from its images. Its size is fixed, and its second boundary, whose atoms are held, is 12.8 Å away. The learned potential PET-MAD proposed forms at the boundary from 45 starts. r²SCAN relaxed 6 of those forms, mostly the likeliest to be lowest. The perfect crystal, in a cell of 108 sites, was searched likewise. A guest beside a vacancy wasn't tried, and a large one may lie lower there. Relaxations ran to 0.015 eV/Å, looser than the program's default, on 2 k-points with a Gaussian smearing of 0.25 eV. Each energy is a single point on 15 k-points, at a smearing of 0.15 eV, with a search for lower electronic states, extrapolated to no smearing. In those the program solves a few k-points and interpolates to the rest, which isn't its default, and the search's trials take a coarser mesh. The other cells' meshes are about as dense. The other methods are such single points on r²SCAN's lowest structures, scaled to their own volume of Al3Sc: PBEsol (300 eV, lengths × 0.9961) and RPBE (300 eV, lengths × 1.0128). Neighbours are an element's atoms up to 1.25 times as far as its nearest. A Bader charge is left out where the program warned that the basins are ill-defined. A segregation energy is a form's energy less that of the guest's lowest form in the perfect crystal, so a negative one means that the boundary binds it. Whether the guest would dissolve or precipitate isn't tested.", "known_errors": "In our tests on 6 cases in conducting compounds, twice the area moved the lowest segregation energy by 0.03 eV on average (3% of the mean size, and at most 0.05 eV), and the change in the work of separation by 0.02 eV on average (2% of the mean size, and at most 0.03 eV). Harder searches on other potentials found a form over 0.05 eV lower, in the bulk or at the boundary, in 1 of 20 random cases, and on the faces in 1 of 20. The wider cells were of NiAl, RuAl and TiN, the searches were in those, ZrN and TaN, and neither had a silicide or an antisite.", "lab_check": "Too few measurements could be compared to pass or fail our segregation energies in conducting compounds. Against the only one, a loosely measured free energy in NiAl, r²SCAN bound the guest too strongly, by 438% of the measured size.", "clean_boundary": {"method": "r²SCAN", "crystal": "L12", "sigma": 3, "disorientation_deg": 60.0, "energy_J_m2": 0.94, "excess_volume_A": 0.29, "roomiest_hole_radius_A": 2.17, "roomiest_hole_radius_in_the_bulk_A": 2.04, "repeat_in_coincidence_cells": 2, "found_by": "A search of 9,263 trials on interatomic potentials, ranked by the learned PET-MAD, varied the grains' slide, the boundary's number of atoms and its repeat, at the crystal's composition. r²SCAN relaxed the lowest candidates, and this is the lowest of those that ended soundly, or the simplest that ties with it. Another form lies within 3% of its energy."}, "in_the_perfect_crystal": [{"form": "in place of Sc", "r²SCAN": {"site_without_the_guest": {"neighbours": "12 Al at a mean 2.89 Å", "Voronoi_volume_A3": 17.1}, "guest_to_neighbours_A": {"Al": [2.84, 2.84, 2.84, 2.84, 2.84, 2.84, 2.84, 2.84, 2.84, 2.84, 2.84, 2.85]}, "guest_Voronoi_volume_A3": 16.2, "largest_move_of_the_host_A": 0.05, "guest_Bader_charge_e": 0.2}}], "at_the_boundary": [{"form": "in place of Sc, 0.8 Å from the plane (the roomiest site)", "such_places_per_nm2": 1.22, "r²SCAN": {"site_without_the_guest": {"neighbours": "11 Al at a mean 3.10 Å and 3 Sc at a mean 3.22 Å", "Voronoi_volume_A3": 19.8}, "guest_off_that_site_A": 0.73, "guest_to_neighbours_A": {"Al": [2.83, 2.83, 2.9, 2.9, 3.0, 3.0, 3.02, 3.02, 3.46, 3.46], "Sc": [2.88, 2.89, 3.11]}, "guest_Voronoi_volume_A3": 18.7, "largest_move_of_the_host_A": 0.18, "guest_Bader_charge_e": -0.22, "segregation_energy_eV": -1.72}}, {"form": "in place of Sc, on the plane", "such_places_per_nm2": 2.44, "r²SCAN": {"site_without_the_guest": {"neighbours": "11 Al at a mean 3.00 Å and 1 Sc at a mean 3.05 Å", "Voronoi_volume_A3": 19.2}, "guest_off_that_site_A": 0.97, "guest_to_neighbours_A": {"Al": [2.73, 2.75, 2.8, 2.8, 2.86, 2.87, 2.91, 3.32, 3.34], "Sc": [2.91, 3.09]}, "guest_Voronoi_volume_A3": 18.8, "largest_move_of_the_host_A": 0.22, "guest_Bader_charge_e": -0.21, "segregation_energy_eV": -1.23}}, {"form": "in place of Sc, 2.0 Å from the plane (the tightest site)", "such_places_per_nm2": 2.44, "r²SCAN": {"site_without_the_guest": {"neighbours": "11 Al at a mean 2.84 Å", "Voronoi_volume_A3": 16.8}, "guest_to_neighbours_A": {"Al": [2.67, 2.69, 2.72, 2.74, 2.75, 2.78, 2.79, 2.82, 2.85, 2.92, 2.93]}, "guest_Voronoi_volume_A3": 15.9, "largest_move_of_the_host_A": 0.15, "segregation_energy_eV": -0.63}}, {"form": "in place of Sc, 2.8 Å from the plane", "such_places_per_nm2": 1.22, "r²SCAN": {"site_without_the_guest": {"neighbours": "12 Al at a mean 2.88 Å", "Voronoi_volume_A3": 16.8}, "guest_to_neighbours_A": {"Al": [2.72, 2.72, 2.78, 2.79, 2.79, 2.83, 2.83, 2.84, 2.84, 2.85, 2.85, 3.15]}, "guest_Voronoi_volume_A3": 15.9, "largest_move_of_the_host_A": 0.09, "guest_Bader_charge_e": 0.23, "segregation_energy_eV": -0.32}}, {"form": "in place of Sc, 2.8 Å from the plane", "such_places_per_nm2": 1.22, "r²SCAN": {"site_without_the_guest": {"neighbours": "11 Al at a mean 2.86 Å and 6 Sc at a mean 4.03 Å", "Voronoi_volume_A3": 17.3}, "guest_to_neighbours_A": {"Al": [2.69, 2.69, 2.8, 2.81, 2.81, 2.82, 2.83, 2.88, 2.89, 2.89, 2.89], "Sc": [3.49, 4.06, 4.09, 4.09, 4.28, 4.28]}, "guest_Voronoi_volume_A3": 16.5, "largest_move_of_the_host_A": 0.09, "guest_Bader_charge_e": 0.26, "segregation_energy_eV": -0.31}}, {"form": "in place of Sc, 3.5 Å from the plane", "such_places_per_nm2": 1.22, "r²SCAN": {"site_without_the_guest": {"neighbours": "12 Al at a mean 2.89 Å", "Voronoi_volume_A3": 17.1}, "guest_to_neighbours_A": {"Al": [2.77, 2.78, 2.79, 2.79, 2.83, 2.84, 2.84, 2.85, 2.9, 2.91, 2.98, 2.98]}, "guest_Voronoi_volume_A3": 16.4, "largest_move_of_the_host_A": 0.09, "guest_Bader_charge_e": 0.19, "segregation_energy_eV": -0.23}}], "lowest_form": {"segregation_energy_eV": {"r²SCAN": -1.72, "PBEsol": -1.68, "RPBE": -1.47}, "agreement": "The methods agree on the sign. In r²SCAN, PBEsol and RPBE the boundary binds the guest. They span 0.25 eV, or 15% of the largest."}, "cohesion": {"method": "The cell is parted at the weakest cut that was found for the clean boundary (others may be as weak) by 13 Å of vacuum, with a dipole correction, and relaxed. The change in the work of separation is the guest's energy on the faces less that in its lowest form at the boundary (Rice and Wang's measure), so a positive one strengthens it and a negative one embrittles it. This is ideal brittle parting, with no plasticity, and it matters only as far as the guest gathers there. r²SCAN relaxed 1 of the potential's forms on the faces.", "lab_check": "Too few measurements could be compared to pass or fail our changes to cohesion in conducting compounds. r²SCAN had the right sign for 0 of 2 guests that mechanical tests find to strengthen NiAl's boundaries, or for 2 of 2 with the guest left where the cut finds it. No other compound was checked.", "doubts": ["Some of these results are doubtful; see the notes after them."], "with_the_guest_in_its_lowest_form_on_or_just_under_either_face": {"form": "in place of Sc, 1.4 Å beneath the outermost plane of a face that ends in Al, though open to the vacuum", "r²SCAN": {"site_without_the_guest": {"neighbours": "8 Al at a mean 3.11 Å and 3 Sc at a mean 3.15 Å"}, "guest_off_that_site_A": 0.47, "guest_to_neighbours_A": {"Al": [2.77, 2.81, 2.89, 2.91, 2.97, 3.0, 3.02], "Sc": [2.88, 2.91, 3.01]}, "largest_move_of_the_host_A": 0.43, "change_in_work_function_eV": 0.03, "segregation_energy_eV": -2.63}, "change_in_work_of_separation_eV_per_guest": {"r²SCAN": -0.91, "PBEsol": -0.85, "RPBE": -0.75}, "at_this_coverage": {"r²SCAN": {"J_m2": -0.09, "percent_of_the_clean_work": -3.7}}, "agreement": "The methods agree on the sign. In r²SCAN, PBEsol and RPBE it lowers the work of separation of the boundary. They span 0.16 eV, or 18% of the largest."}, "with_the_guest_left_where_that_cut_finds_it": "the same form", "notes_on_the_results": {"doubts": ["In r²SCAN, on the faces, the cell without the guest is magnetic, which may be an artefact."]}}, "structure": {"about": "The lowest form at the boundary, relaxed in r²SCAN, in Å, from the guest outwards. The boundary is normal to z.", "cell": [[11.559, 7.078, 0.0], [-11.559, 7.078, 0.0], [0.0, 0.0, 25.61]], "atoms": "Al 0.00 0.00 0.00; Al -1.41 2.22 1.05; Al 1.41 2.22 1.05; Sc 2.88 -0.09 0.05; Sc -2.88 -0.09 0.05; Al -1.41 -2.48 -0.52; Al 1.41 -2.48 -0.52; Al -1.48 1.99 -1.69; Al 1.48 1.99 -1.69; Al -1.44 -0.10 2.65; Al 1.44 -0.10 2.65; Sc 0.00 -2.45 1.90; Al 1.44 -0.35 -3.12; Al -1.44 -0.35 -3.12; Al 0.00 -2.74 -2.78; Al 0.00 2.22 3.54; Al 2.88 -2.46 1.86; Al -2.88 -2.46 1.86; Sc 0.00 1.95 -4.25; Al -1.48 4.47 -0.43; Al 1.48 4.47 -0.43; Sc -2.89 -2.77 -2.84; Sc 2.89 -2.77 -2.84; Sc 0.00 4.59 1.95; Al -4.36 2.25 1.03; Al 4.37 2.25 1.03; Al 4.30 1.99 -1.71; Al -4.30 1.98 -1.71; Al -4.37 -2.47 -0.52; Al 4.37 -2.47 -0.52; Al 4.33 -0.09 2.64; Al -4.33 -0.09 2.64; Sc -2.89 2.23 3.53; Sc 2.89 2.23 3.54; Al 0.00 4.39 -2.69; Sc 0.00 -0.14 5.16; Al -1.39 -4.88 0.95; Al 1.39 -4.89 0.96; Al 1.44 -2.50 4.37; Al -1.44 -2.50 4.37; Al -4.33 -0.35 -3.12; Al 4.33 -0.36 -3.12; Al 2.88 1.91 -4.22; Al -2.88 1.91 -4.23; Al 1.56 -5.05 -1.75; Al -1.56 -5.05 -1.75; Al 5.75 0.00 -0.01; Al -5.75 0.00 0.00; Al 2.91 4.63 1.91; Al -2.91 4.63 1.91; Al 0.00 -0.42 -5.89; Sc -2.88 4.34 -2.80; Sc 2.89 4.34 -2.80; Al 2.88 -0.14 5.16; Al -2.89 -0.14 5.16; Al 0.00 -4.85 3.49; Al -1.44 -2.81 -5.20; Al 1.44 -2.80 -5.20; Al 1.45 4.58 4.39; Al -1.45 4.58 4.39; Sc -2.89 -0.42 -5.86; Sc 2.89 -0.42 -5.86; Sc 5.77 -2.44 1.92; Sc -5.77 -2.44 1.92; Al 1.44 2.22 6.04; Al -1.44 2.23 6.04; Sc -2.88 -4.84 3.49; Sc 2.88 -4.84 3.50; Al 4.32 -2.49 4.38; Al -4.33 -2.49 4.38; Sc 0.00 -5.15 -4.27; Al 1.44 4.29 -5.16; Al -1.43 4.29 -5.16; Sc 0.00 6.94 -0.71; Al -5.78 -2.77 -2.76; Al 5.78 -2.77 -2.76; Al -5.78 2.23 3.51; Al 5.78 2.23 3.51; Al -1.44 1.94 -6.76; Al 1.44 1.94 -6.77; Al -2.91 -5.16 -4.27; Al 2.91 -5.16 -4.27; Al -4.34 -2.81 -5.19; Al 4.34 -2.81 -5.19; Al 0.00 -2.52 6.90; Sc -5.76 1.93 -4.29; Sc 5.76 1.92 -4.29; Al -7.18 2.26 1.00; Al 7.18 2.26 1.00; Al -7.16 -2.52 -0.50; Al 7.16 -2.52 -0.50; Al -7.20 1.99 -1.73; Al 7.20 1.99 -1.73; Al 7.22 -0.08 2.62; Al -7.22 -0.08 2.63; Sc 5.78 -0.13 5.16; Sc -5.78 -0.13 5.16; Al 4.33 2.23 6.02; Al -4.33 2.24 6.02; Al 1.43 -0.14 7.64; Al -1.43 -0.14 7.64; Al -7.19 -0.35 -3.14; Al 7.19 -0.35 -3.14; Al -1.44 -4.86 6.02; Al 1.44 -4.86 6.02; Sc 2.89 -2.51 6.93; Sc -2.89 -2.51 6.92; Al -4.32 4.27 -5.17; Al 4.33 4.27 -5.17; Sc 0.00 -2.76 -7.68; Al -5.77 -0.43 -5.89; Al 5.78 -0.43 -5.89; Al -4.32 1.93 -6.78; Al 4.32 1.93 -6.78; Al 0.00 4.57 6.91; Al -1.44 -0.39 -8.42; Al 1.45 -0.39 -8.42; Sc -8.59 -0.10 0.01; Sc 8.59 -0.10 0.01; Sc 0.00 6.94 5.13; Al -1.44 -5.14 -6.79; Al 1.45 -5.14 -6.79; Al 2.89 -2.76 -7.66; Al -2.88 -2.77 -7.67; Al -4.33 -0.12 7.63; Al 4.33 -0.12 7.63; Sc 0.00 4.31 -7.66; Sc 2.89 4.57 6.93; Sc -2.90 4.57 6.93; Al 7.22 -2.50 4.39; Al -7.22 -2.50 4.39; Sc 0.00 2.19 8.57; Al 0.00 6.66 -5.90; Al -2.88 4.31 -7.66; Al 2.88 4.31 -7.66; Al -2.91 2.22 8.55; Al 2.90 2.22 8.55; Al 5.78 -2.49 6.91; Al -5.78 -2.49 6.91; Al -4.33 -0.40 -8.41; Al 4.33 -0.40 -8.41; Al 0.00 1.97 -9.29; Al 7.23 2.23 6.01; Al -7.24 2.23 6.01; Sc 0.00 -4.88 8.56; Sc -2.88 1.95 -9.28; Sc 2.88 1.95 -9.28; Sc -5.78 -2.78 -7.65; Sc 5.78 -2.78 -7.65; Al 1.49 -2.61 9.54; Al -1.50 -2.61 9.54; Al 8.68 -0.14 5.14; Al -8.68 -0.14 5.14; Al -7.22 1.93 -6.78; Al 7.22 1.93 -6.79; Al 0.00 -0.26 10.11; Al -2.90 -4.86 8.54; Al 2.90 -4.86 8.54; Sc 2.88 -0.19 10.01; Sc -2.88 -0.19 10.01; Al -10.14 -0.09 2.55; Al 10.14 -0.09 2.55; Sc -8.66 -0.42 -5.88; Sc 8.67 -0.42 -5.88; Al 7.23 -0.11 7.63; Al -7.23 -0.11 7.63; Sc -5.78 2.23 8.49; Sc 5.78 2.23 8.50; Al -10.05 -0.32 -3.26; Al 10.06 -0.32 -3.26; Al 0.00 -5.11 -9.30; Al 1.49 4.47 9.54; Al -1.50 4.47 9.54; Al 1.42 -2.78 -10.23; Al -1.42 -2.79 -10.24; Sc 0.00 -0.39 -10.87; Al -4.36 -2.57 9.65; Al 4.36 -2.57 9.65; Sc -2.89 -5.13 -9.29; Sc 2.89 -5.13 -9.29; Al -7.22 -0.40 -8.42; Al 7.22 -0.40 -8.42; Al -5.78 1.95 -9.29; Al 5.78 1.95 -9.29; Al -1.42 4.29 -10.23; Al 1.42 4.29 -10.23; Al -2.90 -0.43 -10.90; Al 2.90 -0.43 -10.90; Al 1.56 2.13 11.07; Al -1.56 2.13 11.07; Al -4.34 -2.80 -10.17; Al 4.34 -2.80 -10.17; Al 5.78 -0.16 10.05; Al -5.78 -0.16 10.05; Al -4.34 4.27 -10.17; Al 4.34 4.27 -10.17; Al 1.39 2.03 -11.82; Al -1.39 2.03 -11.82; Al 4.35 2.18 11.07; Al -4.35 2.18 11.07; Al 0.00 6.82 10.11; Al 1.56 -4.94 11.07; Al -1.56 -4.94 11.07; Al 7.20 -2.57 9.65; Al -7.20 -2.57 9.65; Sc -5.78 -0.44 -10.87; Sc 5.78 -0.44 -10.87; Sc 0.00 -2.75 12.09; Al 1.48 -0.29 12.38; Al -1.49 -0.29 12.38; Al 10.13 -0.14 7.63; Al -10.13 -0.14 7.63; Al 4.37 1.95 -11.79; Al -4.37 1.95 -11.79; Sc 0.00 6.69 -10.87; Sc 0.00 4.33 12.09; Al 1.39 -5.05 -11.82; Al -1.39 -5.05 -11.82; Al 4.39 -0.38 12.32; Al -4.39 -0.38 12.32; Al -10.11 -0.40 -8.43; Al 10.11 -0.40 -8.43; Sc 8.68 -0.19 10.01; Sc -8.68 -0.19 10.01; Al 7.21 2.18 11.07; Al -7.21 2.18 11.07; Sc 2.96 -2.78 -12.79; Sc -2.96 -2.78 -12.79; Sc 2.96 4.30 -12.79; Sc -2.96 4.30 -12.79; Al -8.66 -0.44 -10.90; Al 8.66 -0.44 -10.90; Al 7.18 1.95 -11.79; Al -7.19 1.95 -11.79; Al 7.17 -0.38 12.32; Al -7.17 -0.38 12.32; Al 5.78 -2.88 -12.78; Al -5.78 -2.88 -12.78; Al 10.07 -0.29 12.38; Al -10.07 -0.29 12.38"}, "run_times": ["relaxations with the learned potential PET-MAD, which propose the guest's sites, 3 runs (108 to 240 atoms): 78 to 342 s each on 16 vCPUs (AMD EPYC).", "r²SCAN relaxation, 10 runs (108 to 240 atoms): 29 to 227 s each on 8 vCPUs (AMD EPYC).", "r²SCAN single point, with a search for lower electronic states, in the DFT code, 2 runs (108 atoms): 187 to 216 s each on 8 vCPUs (AMD EPYC).", "PBEsol stresses of the perfect crystal, for its lattice, in the DFT code (4 atoms): 5 s on 16 vCPUs (AMD EPYC).", "PBEsol single point, with a search for lower electronic states, in the DFT code, 2 runs (108 atoms): 84 to 87 s each on 8 vCPUs (AMD EPYC).", "RPBE stresses of the perfect crystal, for its lattice, in the DFT code (4 atoms): 5 s on 16 vCPUs (AMD EPYC).", "RPBE single point, with a search for lower electronic states, in the DFT code, 2 runs (108 atoms): 90 to 97 s each on 8 vCPUs (AMD EPYC).", "r²SCAN single point, with a search for lower electronic states, in the DFT code, 4 runs (240 atoms): 43 to 62 s each on one H100.", "r²SCAN single point, with a search for lower electronic states, in the DFT code, 5 runs (240 atoms): 37 to 100 s each on one H200.", "PBEsol single point, with a search for lower electronic states, in the DFT code, 2 runs (240 atoms): 33 to 34 s each on one H200.", "PBEsol single point, with a search for lower electronic states, in the DFT code, 2 runs (240 atoms): 26 to 31 s each on one H100.", "RPBE single point, with a search for lower electronic states, in the DFT code, 3 runs (240 atoms): 28 to 44 s each on one H200.", "RPBE single point, with a search for lower electronic states, in the DFT code (240 atoms): 26 s on one H100.", "r²SCAN relaxation, in which at least one calculation stopped for want of memory, 3 runs: 581 to 1,000 s each on 8 vCPUs (AMD EPYC).", "r²SCAN relaxation, 3 runs (240 atoms): 17 to 22 s each on one H200."]}